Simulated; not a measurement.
{"formula": "Ti8FeNi3", "space_group": "P4/mmm", "property": "magnetic ground state among collinear orders", "method": {"name": "r²SCAN", "program": "dft", "known_error": "On metals of V to Ni other than oxides and halides in our tests, it told rightly whether a magnet has a net moment or is an antiferromagnet in 82 of 96, made strong magnets' net moments 14% too large on average, and gave moments to 13 of 22 that have no magnetic order. Its competing phases and elements may have used any of our builds. Put on one zero, their energies agreed within 0.13 meV per atom in nine of ten, but about one magnetic run in fifty ended in another state."}, "notes": ["r²SCAN puts the magnetic metals Cr, Fe and Co too low in energy beside many of their compounds, so one that has been made can seem unstable, most of all where that element is among its competing phases."], "structure": {"cell": {"a": 2.983, "c": 19.328}, "sites": [["Ti", "2g", 0, 0, 0.1698], ["Ti", "2g", 0, 0, 0.3275], ["Ti", "2h", 0.5, 0.5, 0.0753], ["Ti", "2h", 0.5, 0.5, 0.421], ["Fe", "1a", 0, 0, 0], ["Ni", "1b", 0, 0, 0.5], ["Ni", "2h", 0.5, 0.5, 0.2487]], "relaxed_in": "r²SCAN", "starting_structure": "a guess, made by putting other elements into another crystal's structure, and relaxing or resizing it with learned potentials"}, "values": {"magnetic_order": "none", "kind_of_order_is_decided_in_this_method": true, "net_moment_μB_per_formula_unit": 0.0}, "ground_state": {"method": "r²SCAN", "program": "dft", "energy_above_hull_meV_per_atom": 19}, "notes_on_the_results": {"notes": ["No lower state came from starting with parallel or opposed spins. The first, coarse run had moments, which died in the relaxation."]}}